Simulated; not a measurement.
{"formula": "HfZr9Sn2", "space_group": "P4/mmm", "property": "orbital make-up of the electronic states", "method": {"name": "r²SCAN, with Löwdin's projections of the states", "program": "our DFT code", "known_error": "In our tests on 61 crystals, our DFT code and VASP agreed within 0.05 eV on a centre and 1 point on a share nine times in ten, but another choice of orbitals often changes a share by 10 to 60% of itself, and typically moves a centre by 0.1 eV, or by 0.3 for an early metal's d and 0.7 for a metal's p."}, "notes": ["Our DFT code projects the states on free atoms' orbitals, made orthogonal by Löwdin's method, and our own script averages over energy, so counts and shares are approximate.", "A shell's centre is the mean energy of the middle 80% of its filled states, over all its element's atoms, and its marks are the means around their 10% and 90% points. Its count includes its share of the bonds, so a formally empty shell has one too.", "Energies are from the Fermi level, and states are counted down to −17 eV. A shell may have gaps between its marks, so its centre is a mean and needn't be a level. Weight in a distant band can pull a mark far out, and the centre too.", "Densities of states are of both spins, and are converged to about 5%, except beside narrow peaks and in dips. Those at the Fermi level are averaged over about 0.1 eV, so beside a steep edge they take in its tail.", "The rest of the states lies in shells that aren't named, such as most elements' outer s, or in no orbital, as between the atoms. Most metals' empty p shells aren't projected on, so their neighbours' counts and shares take in part of that weight.", "These states are calculated without spin–orbit coupling, which would split Hf 5d and Sn 5p."], "structure": {"cell": {"a": 4.427, "c": 13.867}, "sites": [["Hf", "1a", 0, 0, 0], ["Zr", "1c", 0.5, 0.5, 0], ["Zr", "2e", 0, 0.5, 0.5], ["Zr", "2h", 0.5, 0.5, 0.3375], ["Zr", "4i", 0, 0.5, 0.165], ["Sn", "2g", 0, 0, 0.3343]], "relaxed_in": "r²SCAN", "starting_structure": "a calculated one from the Alexandria database"}, "values": {"filled_shells": {"Hf 5d": {"electrons_per_atom": 2.9, "centre_eV": -1.42, "lower_mark_eV": -2.7, "upper_mark_eV": -0.3}, "Zr 4d": {"electrons_per_atom": 3.1, "centre_eV": -1.47, "lower_mark_eV": -3.3, "upper_mark_eV": -0.3}, "Sn 5s": {"electrons_per_atom": 1.3, "centre_eV": -8.1, "lower_mark_eV": -8.7, "upper_mark_eV": -6.4}, "Sn 5p": {"electrons_per_atom": 3.1, "centre_eV": -2.91, "lower_mark_eV": -4.3, "upper_mark_eV": -1.0}}, "states_at_the_fermi_level_per_eV_per_atom": 1.1, "mean_states_per_eV_per_atom_in_ranges_from_the_fermi_level": {"−1.5 to 0 eV": 1.05, "−0.3 to 0 eV": 1.1, "0 to 0.3 eV": 1.05, "0 to 1.5 eV": 0.94}, "shares_at_the_fermi_level_percent": {"Zr 4d": 77, "Hf 5d": 7, "Sn 5p": 4, "the rest": 11}, "states_at_the_fermi_level_per_eV_per_atom_of_its_element": {"Hf 5d": 0.9, "Zr 4d": 1.13, "Sn 5s": 0.022, "Sn 5p": 0.29}}, "ground_state": {"method": "r²SCAN", "program": "our DFT code", "energy_above_hull_meV_per_atom": 47, "magnetic_order": "none"}, "notes_on_the_results": {"notes": ["Within 1.5 eV of the Fermi level the density of states, per eV and atom and averaged over about 0.1 eV, is highest (1.52) at +0.60 eV. It stays above half of that from −2.08 to +0.93 eV, which reaches beyond those 1.5 eV. Within 1.5 eV of the Fermi level it is lowest (0.53) at +1.45 eV."]}, "run_times": {"this_property": ["Our DFT code, r²SCAN single point with density of states (12 atoms, 192 k-points, 1,125-point k-mesh for the density of states): 24 s on 16 vCPUs (Intel Xeon)."]}}